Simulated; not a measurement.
{"formula": "SbTe2Se6", "space_group": "C2/m", "property": "optical response and colour of a metal", "method": {"name": "r²SCAN+rVV10", "program": "dft", "known_error": "In our tests on 21 metals, its reflectance near 633 nm missed the measured one by 4 percentage points in the median, but by 19 to 28 in copper, TiN and AuAl₂, and in an earlier test by 38 in VN."}, "notes": ["The spectrum is that of independent particles, without local fields or spin–orbit coupling. The free electrons' damping isn't calculated, but taken as 0.1 eV. The transitions between bands are smeared by 0.1 eV, and their lifetimes, which would smooth peaks and dips, are left out.", "A reflectance is a flat surface's at normal incidence, and the colour is that of its mirror reflection in daylight. They and ε are means over polarisations. The film is free-standing and has that mean ε, and the sunlight is AM1.5G. The sphere is far smaller than the wavelength, and a value for a range is a mean over photon energy.", "Local fields would change ε most for light polarised perpendicular to its layers.", "The lowest plasmon is taken as the first energy at which ε₁ rises through zero with an ε₂ under 2, or under 5 if that zero is sharp. The strongest peak of energy loss can lie far higher."], "structure": {"cell": {"a": 16.924, "b": 3.878, "c": 7.674, "beta": 102.02}, "sites": [["Sb", "2a", 0, 0, 0], ["Te", "4i", 0.3335, 0, 0.6676], ["Se", "4i", 0.1696, 0, 0.0714], ["Se", "4i", 0.1643, 0, 0.598], ["Se", "4i", 0.496, 0, 0.2605]], "relaxed_in": "r²SCAN+rVV10", "starting_structure": "a calculated one from the Alexandria database"}, "values": {"unscreened_plasma_energy_of_free_electrons_eV": 2.0, "least_unscreened_plasma_energy_over_polarisations_eV": 1.57, "polarisation_of_plasmon_and_onset": "in the direction in which the crystal conducts best", "lowest_plasmon_eV": 7.6, "interband_onset_eV": 0.33, "reflectance_percent": {"450 nm": 55, "550 nm": 51, "633 nm": 49, "650 nm": 49}, "permittivity_at_633_nm": {"ε1": 24, "ε2": 17}, "interband_ε2": {"0.5 eV": 21, "0.75 eV": 7.0, "1 eV": 2.5, "1.25 eV": 5.6, "1.5 eV": 8.1, "2 eV": 18, "3 eV": 25, "5 eV": 5.9}, "colour_CIELAB": {"L*": 77, "a*": -1, "b*": -3, "C*": 3}, "sunlight_absorbed_by_an_opaque_piece_percent": 53, "daylight_through_a_10_nm_film_percent": 18, "width_of_hyperbolic_range_eV": 0.0, "absorption_of_a_small_sphere_in_water_um2_per_um3": {"400 to 700 nm": 6.5, "700 to 1350 nm": 1.5}, "mean_interband_ε2_from_800_to_2500_nm": 8.1}, "ground_state": {"method": "r²SCAN+rVV10", "program": "dft", "energy_above_hull_meV_per_atom": 35, "magnetic_order": "none"}, "notes_on_the_results": {"notes": ["The free electrons' plasma energy is 2.00 eV (2.2 along b, 2.1 at 49° from a and 1.6 at 37° from c). The plasmon is given for light polarised in the direction in which the crystal conducts best. That polarisation's ε₁ first rises through zero at 0.35 eV, but with an ε₂ of 12 that is too damped to count as a plasmon. The lowest zero that is sharp, or has little loss, is the plasmon at 7.60 eV.", "Up to 8 eV, the mean ε₂ of the transitions between bands has local peaks of 24 at 0.6 eV, 30 at 3.3 eV and 4.3 at 6.1 eV. For light polarised in the direction in which the crystal conducts best, the ε₂ of the transitions between bands first reaches 1 at 0.33 eV. A clear window, in which it stays under 1 just above the plasmon, is looked for only where the plasmon lies under 5 eV.", "At 633 nm, depending on the polarisation, the reflectance runs from 46 to 52%, a contrast of 6 points.", "Between 0.5 and 5 eV, a small sphere of it in water absorbs with its most prominent peak at 0.73 eV, where its cross-section for each volume is 4.9 μm² per μm³ and ε is 1.5 + 11i for the polarisation that absorbs most. By 5 eV that cross-section has risen further, to 73. The sphere's plasmon needs ε₁ near −3.5 and a small ε₂.", "From 0.59 eV to 0.71 eV, ε₁ is negative for one polarisation and positive for another, and that is the widest of several such stretches. But to count as hyperbolic it has to be larger in size than ε₂ in both, and no such range is 0.05 eV wide. Within that stretch it comes nearest at 0.68 eV, where ε is −1.8 + 18i along b and 6.6 + 10i at 16° from a."]}, "run_times": {"this_property": ["r²SCAN+rVV10 single point with independent-particle optics (9 atoms, 270 k-points, 68 empty bands): 5.2 min on 16 vCPUs (AMD EPYC)."]}}